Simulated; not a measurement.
{"formula": "BaNiZn11", "space_group": "C2/m", "property": "orbital make-up of the electronic states", "method": {"name": "r²SCAN, with Löwdin's projections of the states", "program": "our DFT code", "known_error": "In our tests on 61 crystals, our DFT code and VASP agreed within 0.05 eV on a centre and 1 point on a share nine times in ten, but another choice of orbitals often changes a share by 10 to 60% of itself, and typically moves a centre by 0.1 eV, or by 0.3 for an early metal's d and 0.7 for a metal's p."}, "notes": ["Our DFT code projects the states on free atoms' orbitals, made orthogonal by Löwdin's method, and our own script averages over energy, so counts and shares are approximate.", "A shell's centre is the mean energy of the middle 80% of its filled states, over all its element's atoms, and its marks are the means around their 10% and 90% points. Its count includes its share of the bonds, so a formally empty shell has one too.", "In our tests against measurement (in arXiv:1505.05245 and arXiv:2007.11150), r²SCAN put the d states of Zn and Cd 1.6 to 3.2 eV too high.", "Energies are from the Fermi level, and states are counted down to −12 eV, or −17 for Ba 5p and Zn 3d. A shell may have gaps between its marks, so its centre is a mean and needn't be a level. Weight in a distant band can pull a mark far out, and the centre too.", "Densities of states are of both spins, and are converged to about 5%, except beside narrow peaks and in dips. Those at the Fermi level are averaged over about 0.1 eV, so beside a steep edge they take in its tail.", "The empty d shell of Ba is projected on for the shares, and not for the counts.", "The d shell of Ba is wide enough to take in part of the neighbours' states, so its weight at the Fermi level can be too high.", "These states are calculated without spin–orbit coupling, which would split Ba 5p."], "caution": "Some of these results are doubtful; see the notes after them.", "values": {"filled_shells": {"Ba 5p": {"electrons_per_atom": 6.0, "centre_eV": -13.13, "lower_mark_eV": -13.2, "upper_mark_eV": -12.0}, "Ni 3d": {"electrons_per_atom": 9.1, "centre_eV": -1.72, "lower_mark_eV": -2.8, "upper_mark_eV": -0.8}, "Zn 3d": {"electrons_per_atom": 10.0, "centre_eV": -7.59, "lower_mark_eV": -8.2, "upper_mark_eV": -7.1}}, "states_at_the_fermi_level_per_eV_per_atom": 0.44, "mean_states_per_eV_per_atom_in_ranges_from_the_fermi_level": {"−1.5 to 0 eV": 0.45, "−0.3 to 0 eV": 0.4, "0 to 0.3 eV": 0.36, "0 to 1.5 eV": 0.27}, "shares_at_the_fermi_level_percent": {"Ba 5d": 22, "Ni 3d": 15, "Zn 3d": 2, "the rest": 61}, "states_at_the_fermi_level_per_eV_per_atom_of_its_element": {"Ba 5d": 1.25, "Ni 3d": 0.89, "Zn 3d": 0.009}}, "structure": {"cell": {"a": 4.973, "b": 12.878, "c": 6.966, "beta": 109.75}, "sites": [["Ba", "2a", 0, 0, 0], ["Ni", "2d", 0, 0.5, 0.5], ["Zn", "2c", 0, 0, 0.5], ["Zn", "4e", 0.25, 0.25, 0], ["Zn", "8j", 0.1133, 0.3817, 0.2484], ["Zn", "8j", 0.1847, 0.1752, 0.3622]], "relaxed_in": "r²SCAN", "starting_structure": "a calculated one from the Alexandria database"}, "ground_state": {"method": "r²SCAN", "program": "our DFT code", "energy_above_hull_meV_per_atom": 106, "magnetic_order": "none"}, "notes_on_the_results": {"notes": ["Within 1.5 eV of the Fermi level the density of states, per eV and atom and averaged over about 0.1 eV, is highest (0.64) at the lower end of that range. Within 1.5 eV of the Fermi level it is lowest (0.23) at +0.85 eV.", "The rest of the states lies in shells that aren't named, such as most elements' outer s, or in no orbital, as between the atoms. At the Fermi level it is so large that the named shells are a poor description. Most metals' empty p shells aren't projected on, so their neighbours' counts and shares take in part of that weight."]}, "run_times": {"this_property": ["Our DFT code, r²SCAN single point with density of states, 2 runs (13 atoms, 384 k-points, 2,250-point k-mesh for the density of states): 1.8 to 1.9 min each on 16 vCPUs (Intel Xeon).", "Of these, the runs added for the analysis of the shells (methods run: r²SCAN) used 29 vCPU-minutes.", "Of these, the runs added for the analysis of the Fermi level (methods run: r²SCAN) used 30 vCPU-minutes.", "A calculation may also rest on runs that weren't added for it."]}}